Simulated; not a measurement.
{"formula": "P3BrCl14", "space_group": "I4/m", "property": "spin–orbit splittings at the band edges", "method": {"name": "r²SCAN with spin–orbit coupling", "program": "dft", "known_error": "In our tests on 11 semiconductors with no atom heavier than tellurium, r²SCAN's split-off energies were typically 5% under the measured ones (in Carrier and Wei, arXiv:cond-mat/0403409), while its gaps are usually too narrow, and its spin splittings have had only one test against measurement (Sakano et al., arXiv:1205.3005)."}, "notes": ["The bands, and so the gap, were made self-consistent with spin–orbit coupling, with no atom moved.", "The crystal has an inversion, which with time reversal keeps every level twofold, so no band's spins are split.", "Coordinates of k are in the reciprocal axes of the conventional cell.", "The remaining notes are on the crystal's structure and ground state.", "In a crystal of molecules, the gap in r²SCAN+rVV10 was typically 35 to 45% narrower than by G₀W₀ in our tests."], "structure": {"cell": {"a": 8.669, "c": 12.055}, "sites": [["P", "2a", 0, 0, 0], ["P", "4d", 0, 0.5, 0.25], ["Br", "2b", 0, 0, 0.5], ["Cl", "4e", 0, 0, 0.1776], ["Cl", "8h", 0.1083, 0.2248, 0], ["Cl", "16i", 0.0503, 0.3221, 0.3434]], "relaxed_in": "r²SCAN+rVV10", "starting_structure": "a calculated one from the Materials Project"}, "values": {"r²SCAN_gap_without_the_coupling_eV": 2.14, "r²SCAN_gap_with_the_coupling_eV": 2.02, "valence_top_at": "zone-boundary point k = (0.5, 0.5, 0)", "conduction_bottom_at": "Γ", "valence_spin_splitting_meV": 0, "valence_spin_splitting_coefficient_α_eV_Å": 0, "conduction_spin_splitting_meV": 0, "conduction_spin_splitting_coefficient_α_eV_Å": 0}, "ground_state": {"method": "r²SCAN+rVV10", "program": "dft", "energy_above_hull_meV_per_atom": 0, "magnetic_order": "none"}, "notes_on_the_results": {"notes": ["Without the coupling, the valence edge at the zone-boundary point k = (0.5, 0, 0.5) has three levels within 174 meV. With it, the second pair of levels there lies 110 meV lower than the first, and the third 458 meV lower. The closest fit to one threefold level has a split-off energy of 381 meV. That doesn't count as a value, since without the coupling another level lies only 281 meV beyond them, and may be among those pairs.", "Without the coupling, the conduction edge isn't a threefold level that lies clear of the other bands, so it gets no split-off energy.", "The remaining notes are on the crystal's structure and ground state.", "The crystal's relaxation began in space group I4 with 18 atoms in the primitive cell, and ended within 0.03 Å of the higher symmetry of space group I4/m."]}, "run_times": {"this_property": ["r²SCAN single point, 2 runs (18 atoms): 17 s (3×3×3 k-mesh) and 24 s (108 k-points) on 4 vCPUs (Intel Xeon).", "r²SCAN single point with band energies, 3 runs (18 atoms, 3×3×3 k-mesh): from 8 s (bands at 53 k-points) to 10 s (bands at 30 k-points) on 16 vCPUs (Intel Xeon), summing to 27 s.", "r²SCAN+SOC single point with band energies (18 atoms, 3×3×3 k-mesh, with a search for the band edges over many further k-points): 10 s on 16 vCPUs (Intel Xeon).", "Together these used 13 vCPU-minutes."]}}